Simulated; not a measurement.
{"subject": "Diffusion of one Zr adatom at a close-packed step of Ta(110)", "series": ["Adatoms at a close-packed step of Ta(110), in which the adatom changes", "Zr adatoms at a close-packed step of metals' bcc (110) faces, in which the substrate's metal changes"], "substrate": "The cell has Ta₈₀ and one adatom, in 11.37 × 12.28 Å at 90°, and is 25.1 Å high. It was cut from the bcc crystal (a = 3.281 Å in PBEsol), with close-packed rows along x, and its lowest 40 atoms are held. The slab is the vicinal (5 4 1) face, whose straight steps have no kinks and lie only four or five rows apart. The clean slab was relaxed in each semilocal method, also from one random shake, which found nothing lower by over 0.02 eV. No other reconstruction was tried, whatever the real face does.", "method": {"PBEsol": "Plane-wave PAW in the DFT code, with a cutoff of 420 eV (the middle of a smooth one), 3 × 3 k-points centred on Γ, Gaussian smearing of 0.15 eV extrapolated to zero, and a dipole correction. Sites and saddles were run without spin, unless a test of each found a lower magnetic state. Each site and saddle is converged to 0.03 eV/Å on DFT's own forces, and each saddle's DFT curvature along its path is negative or nearly zero, unless a doubt says otherwise. Forces had an SCF tolerance of 1e-6 eV an atom, which is looser than the default. Each energy had the default, and the program's search for lower electronic states. In a magnetic slab that search keeps the order of the slab's moments.", "r²SCAN+rVV10": "Converged in the same way at its own lattice constant (+0.4%), with a cutoff of 450 eV. Its points began at PBEsol's, and it had no search of its own for other sites or paths.", "RPBE": "Converged in the same way at its own lattice constant (+1.8%), with a cutoff of 420 eV. Its points began at PBEsol's, and it had no search of its own for other sites or paths.", "search": "The learned potential PET-MAD-S v1.6.0, corrected to this case's 34 PBEsol points, proposed the structures. From 26 unlike places it found 4 sites and traced 3 paths between sites, and 1 exchange with one surface atom, of which DFT followed the lowest if it came within about 0.6 eV of the hops. Every energy here is DFT's, but which sites a saddle joins, and the stability of each point in other directions, rest on that corrected potential.", "left_out": "The energies have no zero-point or thermal part, and no spin–orbit coupling. The cell is neutral, and the surface has no defects but those named."}, "known_errors": ["Against 5 measured barriers along steps, r²SCAN+rVV10's median error is 35% (0.27 eV), and against 10 measured Ehrlich–Schwoebel barriers it is 0.15 eV (120% of their mean size), with 0.68 eV the worst. PBEsol's are 39% and 136%, and RPBE's 30% and 98%. Always guessing the median measured value would err by 18% and 0.05 eV (44%), so both miss our marks. It was noticed afterwards that one measured descent probably counts from a trap at the step's brink. Counted so, r²SCAN+rVV10's median error falls to 0.10 eV (85%), which still misses. Real steps have kinks, at which descent can be easier. On flat faces, mostly of metals, r²SCAN+rVV10's barriers have a median error of 26% against 87 measurements, which misses our mark of 20%.", "Against 26 measured adsorption energies of metal atoms, nearly all on metals, r²SCAN+rVV10's median error is 26% (0.53 eV; always guessing the measured median gives 15%), and it binds too strongly in 21. That misses our mark of 10%.", "A harder search from other starts, begun on another potential, was made for 7 random cases of this sort (1 slower one had not ended, and may do worse). It changed none of 27 barriers by over 0.03 eV, and 1 more had a value in only one of the searches. Rearranged structures are only met by chance, and it met one over 0.1 eV below the usual search's lowest in none of those cases.", "In 4 random cases at steps, one more layer with a finer k-mesh and more vacuum changed barriers by a mean of 0.02 eV (4% of their mean size) and at most 0.05 eV, and adsorption energies by a mean of 0.01 eV (1% or less of their mean size) and at most 0.01 eV. It changed one case's Ehrlich–Schwoebel barriers by more, from +0.09 to -0.06 eV by a hop, and from -0.07 to -0.16 by exchange. Wider terraces weren't tried. "], "meanings": "An adsorption energy is from the clean slab and the free atom, and is negative where the atom binds. The terrace's hop runs along the step, between the first and second rows behind the edge's own. A barrier for descending counts from the lowest site at the brink, or from the terrace's if the brink has none. An Ehrlich–Schwoebel barrier is the descent's saddle less that of the terrace's hop. In an exchange the adatom takes the place of an atom of the edge, and pushes it out to the step's foot. Exchange on the terrace and along the foot isn't covered, though on some (100) faces it is the terrace's easier move.", "doubts": ["Some of these results are doubtful; see the notes after them."], "energies_eV": {"barrier for hopping on the terrace": {"PBEsol": 0.25, "r²SCAN+rVV10": 0.183, "RPBE": 0.259}, "barrier for hopping along the step's foot": {"PBEsol": 0.31, "r²SCAN+rVV10": 0.318, "RPBE": 0.316}, "barrier for descending by a hop": {"PBEsol": 1.587, "r²SCAN+rVV10": 1.542, "RPBE": 1.482}, "barrier for descending by exchange": {"PBEsol": 0.589, "r²SCAN+rVV10": 0.56, "RPBE": 0.551}, "adsorption energy at the step's foot": {"PBEsol": -7.379, "r²SCAN+rVV10": -6.664, "RPBE": -6.222}}, "agreement_between_methods": ["The barrier for hopping along the step's foot spans 0.008 eV among these 3 methods, or 3% of their mean size.", "The adsorption energy at the step's foot spans 1.157 eV among these 3 methods, or 17% of their mean size.", "Of descent by a hop and descent by exchange, descent by exchange is lower in PBEsol, r²SCAN+rVV10 and RPBE.", "They agree on the sign of each energy that more than one of them gives."], "rates_per_second": {"about": "At 25, 100, 250 and 400 °C, for crossing one copy of that saddle from the site that its barrier counts from, by transition-state theory with no tunnelling or recrossing. Every method takes PBEsol's prefactors, which treat the adatom alone, on a held slab, as a quantum harmonic oscillator. The prefactors haven't been checked against measurements, and an error of 0.1 eV in a barrier changes a rate 49-fold at 25 °C and 5.6-fold at 400 °C.", "hopping on the terrace": {"prefactor": "1.7e12, 1.7e12, 1.7e12, 1.7e12 (from vibrations of 1.8, 2.1 and 5.4 THz at the site, and 2.4 and 5.4 THz across the saddle)", "PBEsol": "9.9e7, 7.0e8, 6.5e9, 2.2e10", "r²SCAN+rVV10": "1.3e9, 5.6e9, 2.9e10, 7.1e10", "RPBE": "7.0e7, 5.3e8, 5.3e9, 1.9e10", "fastest_over_slowest": "19, 11, 5.4, 3.7"}, "hopping along the step's foot": {"prefactor": "2.2e12, 2.2e12, 2.2e12, 2.2e12 (from vibrations of 2.2, 3.3 and 5.1 THz at the site, and 3.4 and 5.1 THz across the saddle)", "PBEsol": "1.3e7, 1.4e8, 2.3e9, 1.0e10", "r²SCAN+rVV10": "9.3e6, 1.1e8, 1.9e9, 9.1e9", "RPBE": "1.0e7, 1.2e8, 2.0e9, 9.4e9", "fastest_over_slowest": "1.4, 1.3, 1.2, 1.1"}, "descending by a hop": {"prefactor": "2.2e12, 2.2e12, 2.2e12, 2.2e12 (from vibrations of 2.0, 2.4 and 5.4 THz at the site, and 2.3 and 5.1 THz across the saddle)", "PBEsol": "3.3e-15, 8.2e-10, 1.1e-3, 2.9e0", "r²SCAN+rVV10": "1.9e-14, 3.3e-9, 3.1e-3, 6.3e0", "RPBE": "2.0e-13, 2.1e-8, 1.2e-2, 1.8e1", "fastest_over_slowest": "60, 26, 10, 6.1"}, "descending by exchange": {"prefactor": "1.7e12, 1.7e12, 1.7e12, 1.7e12 (assumed to be that for hopping on the terrace, so these rates may be tenfold off or more)", "PBEsol": "1.9e2, 1.9e4, 3.5e6, 6.5e7", "r²SCAN+rVV10": "5.7e2, 4.6e4, 6.7e6, 1.1e8", "RPBE": "8.1e2, 6.0e4, 8.2e6, 1.3e8", "fastest_over_slowest": "4.4, 3.3, 2.3, 1.9"}}, "sites_and_saddles_in_PBEsol": {"terrace site": {"nearest_neighbours_A": "1 Ta at 2.63, 1 Ta at 2.76, 1 Ta at 3.02, 1 Ta at 3.11", "distance_beyond_the_edge's_row_A": -4.03, "height_over_the_edge's_row_A": 2.12, "most_displaced_atom_of_the_slab": "Ta, by 0.13 Å", "adatom's_Bader_charge_e": 0.46, "adatom's_Hirshfeld_moment_muB": 0.0, "change_in_the_work_function_eV": -0.51, "atoms_around_the_adatom_A": "Zr 0.00 0.00 0.00; Ta 0.96 0.83 -2.30; Ta -1.00 -1.88 -1.75; Ta -1.92 0.80 -2.18; Ta 1.84 -1.84 -1.70; Ta -0.03 -0.93 -4.21; Ta -0.04 3.43 -2.63"}, "saddle on the terrace": {"energy_over_the_terrace_site_eV": 0.25, "nearest_neighbours_A": "1 Ta at 2.59, 1 Ta at 2.67", "distance_beyond_the_edge's_row_A": -3.94, "height_over_the_edge's_row_A": 2.15, "most_displaced_atom_of_the_slab": "Ta, by 0.21 Å", "adatom's_Bader_charge_e": 0.48, "adatom's_Hirshfeld_moment_muB": 0.0, "change_in_the_work_function_eV": -0.53, "adatom's_rough_share_of_the_motion_along_the_path": 0.94, "atoms_around_the_adatom_A": "Zr 0.00 0.00 0.00; Ta -0.42 0.95 -2.37; Ta 0.59 -1.86 -1.83; Ta -2.23 -1.69 -1.73; Ta 2.40 0.81 -2.18; Ta -3.23 0.89 -2.24"}, "site at the brink": {"energy_over_the_terrace_site_eV": -0.017, "nearest_neighbours_A": "1 Ta at 2.59, 1 Ta at 2.71, 1 Ta at 2.95, 1 Ta at 3.11", "distance_beyond_the_edge's_row_A": -1.19, "height_over_the_edge's_row_A": 2.04, "most_displaced_atom_of_the_slab": "Ta, by 0.19 Å", "adatom's_Bader_charge_e": 0.45, "adatom's_Hirshfeld_moment_muB": 0.0, "change_in_the_work_function_eV": -0.44, "atoms_around_the_adatom_A": "Zr 0.00 0.00 0.00; Ta -0.71 -1.75 -1.78; Ta 1.12 1.02 -2.25; Ta -1.75 0.98 -2.17; Ta 2.11 -1.51 -1.70; Ta -3.53 -1.41 -1.74"}, "saddle of the descent by a hop": {"energy_over_the_terrace_site_eV": 1.57, "nearest_neighbours_A": "1 Ta at 2.58, 1 Ta at 2.63", "distance_beyond_the_edge's_row_A": 0.92, "height_over_the_edge's_row_A": 1.8, "most_displaced_atom_of_the_slab": "Ta, by 0.14 Å", "adatom's_Bader_charge_e": 0.45, "adatom's_Hirshfeld_moment_muB": 0.0, "change_in_the_work_function_eV": -0.47, "adatom's_rough_share_of_the_motion_along_the_path": 0.92, "atoms_around_the_adatom_A": "Zr 0.00 0.00 0.00; Ta 1.47 0.59 -2.03; Ta -1.53 0.60 -2.05; Ta 0.31 3.10 -2.28; Ta 0.29 -1.36 -3.63; Ta -0.56 1.37 -4.32"}, "saddle of the descent by exchange": {"energy_over_the_terrace_site_eV": 0.572, "nearest_neighbours_A": "1 Ta at 2.63, 1 Ta at 2.76, 1 Ta at 2.81, 1 Ta at 2.97", "distance_beyond_the_edge's_row_A": -0.87, "height_over_the_edge's_row_A": 1.6, "most_displaced_atom_of_the_slab": "Ta, by 1.13 Å, with its neighbours 1 Ta at 2.53, 1 Zr at 2.63, 1 Ta at 2.72, 1 Ta at 2.90, 1 Ta at 2.98, 1 Ta at 3.02 Å", "adatom's_Bader_charge_e": 0.47, "adatom's_Hirshfeld_moment_muB": 0.0, "change_in_the_work_function_eV": -0.4, "adatom's_rough_share_of_the_motion_along_the_path": 0.2, "atoms_around_the_adatom_A": "Zr 0.00 0.00 0.00; Ta -0.28 -2.28 -1.29; Ta -1.43 1.44 -1.87; Ta 1.52 1.52 -1.81; Ta 2.39 -1.14 -1.35; Ta -2.97 -1.01 -1.39; Ta 0.48 -0.41 -3.55"}, "site at the step's foot": {"nearest_neighbours_A": "1 Ta at 2.76, 1 Ta at 2.80, 1 Ta at 2.82, 1 Ta at 2.95", "distance_beyond_the_edge's_row_A": 2.68, "height_over_the_edge's_row_A": 0.04, "most_displaced_atom_of_the_slab": "Ta, by 0.11 Å", "adatom's_Bader_charge_e": 0.54, "adatom's_Hirshfeld_moment_muB": 0.0, "change_in_the_work_function_eV": -0.21, "atoms_around_the_adatom_A": "Zr 0.00 0.00 0.00; Ta 1.13 0.78 -2.40; Ta -0.71 -1.91 -1.92; Ta -0.68 2.69 -0.47; Ta -1.75 0.76 -2.26; Ta 2.10 2.53 -0.53; Ta 2.13 -1.86 -1.87"}, "saddle along the step's foot": {"energy_over_the_terrace_site_eV": -0.951, "nearest_neighbours_A": "1 Ta at 2.64, 1 Ta at 2.81, 1 Ta at 2.83", "distance_beyond_the_edge's_row_A": 2.72, "height_over_the_edge's_row_A": 0.05, "most_displaced_atom_of_the_slab": "Ta, by 0.16 Å", "adatom's_Bader_charge_e": 0.55, "adatom's_Hirshfeld_moment_muB": 0.0, "change_in_the_work_function_eV": -0.21, "adatom's_rough_share_of_the_motion_along_the_path": 0.94, "atoms_around_the_adatom_A": "Zr 0.00 0.00 0.00; Ta -0.28 0.86 -2.48; Ta 0.77 -1.87 -1.95; Ta 0.75 2.68 -0.53; Ta -2.06 -1.82 -1.86; Ta -2.00 2.63 -0.51; Ta 2.51 0.76 -2.23; Ta -3.11 0.80 -2.30"}}, "clean_surface": {"work_function_eV": {"PBEsol": 4.48, "r²SCAN+rVV10": 4.53, "RPBE": 4.24}, "largest_Hirshfeld_moment_of_an_atom_muB": {"PBEsol": 0.0, "r²SCAN+rVV10": 0.38, "RPBE": 0.0}}, "free_atom": {"moment_muB": {"PBEsol": 4.0, "r²SCAN+rVV10": 4.0, "RPBE": 2.0}, "note": "Each is that method's lowest state, while the real atom has 2 unpaired electrons (by ASE's table)."}, "notes_on_the_results": {"doubts": ["The clean slab is magnetic in r²SCAN+rVV10 (up to 0.38 μB on an atom), but not in PBEsol and RPBE. That magnetism may be an error of the functional, which its values then carry."]}, "run_times": ["r²SCAN+rVV10 relaxation of a bulk metal in the DFT code (1 atoms): 12 s on 8 vCPUs (AMD EPYC).", "r²SCAN+rVV10 relaxation of a clean slab (80 atoms): 391 s on one H100.", "PBEsol relaxation of a bulk metal in the DFT code (1 atoms): 8 s on 8 vCPUs (AMD EPYC).", "PBEsol relaxation of a clean slab, 2 runs (80 atoms): 20 to 40 s each on one H100.", "search for sites and paths on the learned potential PET-MAD-S v1.6.0 (81 atoms): 305 s on 8 vCPUs (Intel Xeon).", "PBEsol single points that steer the search in the DFT code, 6 runs (81 atoms): 17 to 40 s each on one H100.", "search for sites and paths on the learned potential PET-MAD-S v1.6.0, corrected to the DFT points so far, 2 runs (81 atoms): 276 to 296 s each on 8 vCPUs (Intel Xeon).", "PBEsol points that settle a minimum, and its search for lower states, in the DFT code, 3 runs (81 atoms): 48 to 57 s each on one H100.", "PBEsol points that settle a saddle, and its search for lower states, in the DFT code, 4 runs (81 atoms): 54 to 69 s each on one H100.", "PBEsol single point of a clean slab, with the search for lower states, in the DFT code (80 atoms): 34 s on one H100.", "PBEsol states of a free atom in the DFT code (1 atoms): 100 s on 8 vCPUs (AMD EPYC).", "PBEsol single points for the adatom's vibrations in the DFT code, 6 runs (81 atoms): 29 to 42 s each on one H100.", "r²SCAN+rVV10 single point of a clean slab, with the search for lower states, in the DFT code (80 atoms): 180 s on one H100.", "r²SCAN+rVV10 states of a free atom in the DFT code (1 atoms): 291 s on 8 vCPUs (AMD EPYC).", "r²SCAN+rVV10 points that settle a minimum, and its search for lower states, in the DFT code, 3 runs (81 atoms): 155 to 203 s each on one H100.", "r²SCAN+rVV10 points that settle a saddle, and its search for lower states, in the DFT code, 4 runs (81 atoms): 164 to 380 s each on one H100.", "RPBE relaxation of a bulk metal in the DFT code (1 atoms): 9 s on 8 vCPUs (AMD EPYC).", "RPBE relaxation of a clean slab, 2 runs (80 atoms): 24 to 44 s each on one H100.", "RPBE single point of a clean slab, with the search for lower states, in the DFT code (80 atoms): 39 s on one H100.", "RPBE states of a free atom in the DFT code (1 atoms): 22 s on 8 vCPUs (AMD EPYC).", "RPBE points that settle a minimum, and its search for lower states, in the DFT code, 3 runs (81 atoms): 50 to 69 s each on one H100.", "RPBE points that settle a saddle, and its search for lower states, in the DFT code, 4 runs (81 atoms): 68 to 76 s each on one H100."]}